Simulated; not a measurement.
{"formula": "Cs2BaI4", "space_group": "C2/m", "property": "relaxed structure and formation energy", "method": {"name": "r²SCAN+rVV10", "program": "our DFT code"}, "notes": ["The values with spin–orbit coupling rest on a further run, with no atom moved. All the others leave it out. In our tests on six compounds, our DFT code and VASP differed by 0.01 eV per atom on average in the coupling's effect on the formation energy.", "The hull is built from a list of measured and predicted phases of these elements, in the same method. Most of those were relaxed by a learned potential and then loosely by DFT, which in a few left the potential's cell as it was.", "A label such as I1 counts that element's sites, in the structure's order.", "The formation energy is relative to bcc Cs, bcc Ba and solid I₂.", "Our list of phases has no other structure of this formula, so none was compared.", "The gap of a halide in r²SCAN+rVV10 is typically 25 to 35% too narrow, by our tests.", "With spin–orbit coupling a gap in r²SCAN+rVV10 is usually too narrow, so it needn't be nearer the real one than the gap without."], "values": {"formation_energy_eV_per_atom": -1.889, "energy_above_hull_meV_per_atom": 49, "cohesive_energy_eV_per_atom": 3.26, "band_gap_eV": 3.67, "gap_is_direct": false, "least_direct_gap_eV": 3.96, "density_g_per_cm3": 4.28, "volume_Å3_per_atom": 50.52, "magnetic_order": "none", "formation_energy_with_spin_orbit_eV_per_atom": -1.875, "band_gap_with_spin_orbit_eV": 3.45, "least_direct_gap_with_spin_orbit_eV": 3.77, "dimensions_of_bonding": 3, "is_polar": false, "nearest_neighbours_Å": {"Ba–I": 3.4, "Cs–I": 3.87}, "neighbours": {"Cs": "8 I at 3.87 to 4.18 Å", "Ba": "6 I (2 at 3.40 and 4 at 3.43 Å) [BaI₆ octahedron, angles 82 to 98°]", "I1": "1 Ba at 3.40 Å and 5 Cs (2 at 3.89, 2 at 4.07 and 1 at 4.18 Å)", "I2": "2 Ba at 3.43 Å (98° apart) and 3 Cs (2 at 3.87 and 1 at 4.04 Å)"}, "lowest_mixture_of_other_formulas": [{"formula": "CsBa2I5", "space_group": "P2_1/c", "share_of_atoms": 0.571, "formation_energy_eV_per_atom": -2.039, "structure_is_by_analogy": true}, {"formula": "CsI", "space_group": "Pm-3m", "share_of_atoms": 0.429, "formation_energy_eV_per_atom": -1.802, "structure_is_from": "the Materials Project"}], "energy_above_that_mixture_meV_per_atom": 49}, "measured": ["Measured on Cs2BaI4 (phase not stated): density 4.5 g/cm³ (Eu-doped)."], "structure": {"cell": {"a": 14.627, "b": 5.153, "c": 10.377, "beta": 115.28}, "sites": [["Cs", "4i", 0.3488, 0, 0.3321], ["Ba", "2a", 0, 0, 0], ["I", "4i", 0.0711, 0, 0.3581], ["I", "4i", 0.3313, 0, 0.9329]], "relaxed_in": "r²SCAN+rVV10", "before_relaxation": {"source": "a calculated one from the Alexandria database", "space_group": "C2/m", "cell": {"a": 16.879, "b": 5.109, "c": 10.611, "beta": 119.21}, "sites": [["Cs", "4i", 0.3561, 0, 0.3179], ["Ba", "2a", 0, 0, 0], ["I", "4i", 0.0506, 0, 0.354], ["I", "4i", 0.3412, 0, 0.9279]]}}, "notes_on_the_results": {"notes": ["DFT reaches this structure both by itself and after a learned potential has taken the relaxation's first steps. No distortion of lower symmetry was looked for, except any that an order of spins or orbitals brings, so the crystal may be unstable against one.", "Through its 6 I, Ba shares edges with 2 Ba. That count leaves out Cs.", "No moments survive from a start with parallel spins.", "The band gap is indirect, from Γ to the zone-boundary point k = (1, 0, 0). The least direct gap lies at a point near k = (0.86, 0, 0.11). Here k is in the reciprocal axes of the conventional cell."], "on_the_method": {"known_error": "On compounds with a large volume per atom in our tests, it missed measured formation enthalpies by 0.06 eV per atom and volumes by 1.7% on average. Its competing phases and elements may have used any of our builds. Put on one zero, their energies agreed within 0.13 meV per atom in nine of ten, but about one magnetic run in fifty ended in another state."}}, "run_times": {"relaxation_and_ground_state": ["The learned potential PET-MAD, first guess at the structure, which DFT may not use (7 atoms): 10 s on 4 vCPUs (Intel Xeon).", "Our DFT code, r²SCAN+rVV10 single point, 3 runs (7 atoms): from 6 s (24 k-points) to 20 s (30 k-points, spin-polarised) on 4 vCPUs (Intel Xeon), summing to 41 s.", "Our DFT code, r²SCAN+rVV10 relaxation, 3 runs (7 atoms): from 10 s (24 k-points, 2 steps) to 33 s (30 k-points, 7 steps) on 4 vCPUs (Intel Xeon), summing to 73 s.", "Our DFT code, r²SCAN+rVV10 relaxation (7 atoms, 108 k-points, 2 steps): 4 s on 16 vCPUs (AMD EPYC).", "Our DFT code, r²SCAN+rVV10 single point with band energies (7 atoms, 30 k-points, bands at 74 k-points): 14 s on 16 vCPUs (Intel Xeon).", "Our DFT code, r²SCAN+rVV10 single point with band energies, 2 runs (7 atoms, 30 k-points): 9 s (bands at 10 k-points) and 14 s (bands at 11 k-points) on 4 vCPUs (Intel Xeon).", "Our DFT code, r²SCAN+rVV10+SOC single point with band energies, 2 runs (7 atoms, 24 k-points): 7 s (with a search for the band edges over many further k-points) and 12 s (bands at 12 k-points) on 16 vCPUs.", "Together these used 20 vCPU-minutes."]}}